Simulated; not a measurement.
{"material": "amorphous Sc₀.₉Al₀.₁O₁.₅ on 4H-SiC", "family": "amorphous insulators on GaN and silicon carbide", "design": {"channel": "4H-SiC", "host": "Sc", "guest": "Al", "share": 0.1, "nitrogen": 0}, "what": "one cell of amorphous Sc₀.₉Al₀.₁O₁.₅", "formula": "Al4Sc38O63", "method": "Quenched from the melt with the learned potential PET-MAD, which also gave the vibrations, and relaxed with its cell in r²SCAN (our DFT code). The gap with vibrations is from one snapshot, so its difference from the gap at rest is noisy. A gap is at Γ. It passes over one filled level for every 20 anions, and up to as many empty ones that are spread over fewer than ten atoms. Our DFT code is version 0.2.0, and VASP is version 6.6.1, in our patched build r10. PET-MAD gives forces in two ways, as the gradient of its energy and by a quicker direct prediction, which needn't agree with it. This cell was quenched with the gradient, and the glasses in the method's own check against measurements with the direct forces. The optical permittivity is from r²SCAN in VASP.", "check_against_measurements": {"summary": "Barriers for holes were compared with 18 photoemission values from three groups, mostly of simple oxides on GaN. A change of insulator within one group's values was 0.63 eV off, against 1.03 eV for predicting no change, but among the metal oxides alone it was hardly better than predicting no change. Barriers for electrons failed the same check (1.6 eV off, no better than no change), and oxynitrides, the interface's own dipole and the other properties are unchecked.", "properties": {"barrier for holes": {"bar": "missed, with an error in a change of 0.63 eV, where 0.5 was allowed and predicting no change gives 1.03", "least_change_taken_as_resolved": "0.65 eV"}}, "failed": {"barrier for electrons": "an error in a change of 1.63 eV, against a bar of 0.50 and 1.60 for predicting no change"}}, "known_limit": "Against 12 measured cases on GaN and SiC, ten of this method's conduction edges were within about 0.8 eV, as often high as low. MgO's was about 3 eV too low, and that of an oxide of Al and Ti 1.5 eV too high. So a change in the barrier for electrons between insulators was no better than predicting none.", "caveats": ["By our own rule, a cell is partly crystallised if its cations' strongest Bragg peak is over half a perfect crystal's. Glassy ones have 0.15 to 0.4 of it, and some lie between.", "The hybrid's gaps of these glasses can miss those of real films by about 2 eV either way. Silica's is 9.9 eV against a measured 8.9 (Afanas'ev and Stesmans, 2000), and MgO's barriers on GaN are 2.3 eV for holes and 0.1 for electrons, against a measured 1.2 and 2.8 (Supardan and colleagues, 2019)."], "quench_ps": 13.8, "partly_crystallised": false, "density_g_cm3": 3.604, "optical_permittivity_zz": 4.071, "gap_ev": {"r2scan": 4.458, "hse06": 5.615, "dielectric_dependent_pbe0": 6.325, "dielectric_dependent_pbe0_with_vibrations": 5.959}, "cations": {"Al": {"anions_around": 4.75, "median_bond_angstrom": 1.802}, "Sc": {"anions_around": 5.816, "median_bond_angstrom": 2.095}}, "largest_force_left_ev_angstrom": 0.032, "structure_from_learned_potential": {"lattice_angstrom": [[10.947, 0.0, 0.0], [0.0, 10.947, 0.0], [0.0, 0.0, 10.947]], "sites_fractional": [["Sc", 0.1164, 0.1474, 0.3137], ["O", 0.6519, 0.5664, 0.119], ["O", 0.9899, 0.7258, 0.5786], ["Sc", 0.727, 0.4215, 0.4887], ["Sc", 0.8074, 0.6533, 0.1377], ["O", 0.7355, 0.3558, 0.3002], ["O", 0.9019, 0.48, 0.4476], ["Sc", 0.2441, 0.5136, 0.2168], ["O", 0.7608, 0.8446, 0.4917], ["O", 0.0876, 0.0842, 0.936], ["O", 0.781, 0.8523, 0.106], ["O", 0.36, 0.0653, 0.5086], ["O", 0.2223, 0.4003, 0.0565], ["O", 0.5578, 0.6643, 0.7858], ["Sc", 0.4524, 0.9901, 0.338], ["Al", 0.6195, 0.3616, 0.8172], ["Sc", 0.7297, 0.6247, 0.7436], ["O", 0.0193, 0.2415, 0.6419], ["Sc", 0.4123, 0.4968, 0.4811], ["Sc", 0.9153, 0.1417, 0.5044], ["O", 0.0869, 0.447, 0.2822], ["Sc", 0.1154, 0.8062, 0.2625], ["Sc", 0.6138, 0.714, 0.4481], ["Sc", 0.1667, 0.9227, 0.8345], ["O", 0.2958, 0.1492, 0.7484], ["O", 0.5333, 0.1608, 0.3538], ["O", 0.7479, 0.2453, 0.8318], ["Sc", 0.5931, 0.4372, 0.2267], ["O", 0.9872, 0.3119, 0.8818], ["O", 0.2833, 0.5739, 0.3856], ["O", 0.179, 0.7788, 0.6953], ["O", 0.0799, 0.0461, 0.4659], ["Sc", 0.7003, 0.1706, 0.995], ["Sc", 0.3805, 0.3117, 0.7333], ["O", 0.4018, 0.3784, 0.2574], ["Sc", 0.1491, 0.2605, 0.9635], ["O", 0.7264, 0.6999, 0.3121], ["O", 0.8548, 0.0474, 0.3529], ["O", 0.2208, 0.3734, 0.8056], ["Sc", 0.1913, 0.1432, 0.5947], ["Al", 0.7467, 0.9217, 0.6324], ["O", 0.6301, 0.9668, 0.2698], ["Al", 0.4584, 0.966, 0.5901], ["Sc", 0.1978, 0.6486, 0.5322], ["Sc", 0.9263, 0.3487, 0.2154], ["Sc", 0.0825, 0.8845, 0.5625], ["O", 0.9463, 0.7552, 0.2944], ["Sc", 0.552, 0.5841, 0.9629], ["O", 0.837, 0.0567, 0.6597], ["O", 0.5727, 0.5211, 0.403], ["Sc", 0.3963, 0.7348, 0.7439], ["Sc", 0.0127, 0.6902, 0.7703], ["Sc", 0.2553, 0.5192, 0.9189], ["Sc", 0.9506, 0.1367, 0.7986], ["O", 0.3959, 0.5516, 0.0707], ["O", 0.7231, 0.6131, 0.5589], ["O", 0.3958, 0.3329, 0.5534], ["O", 0.78, 0.8143, 0.7486], ["O", 0.4009, 0.9198, 0.732], ["O", 0.3306, 0.1784, 0.0038], ["O", 0.3044, 0.9307, 0.9594], ["O", 0.307, 0.6905, 0.89], ["O", 0.5868, 0.3045, 0.079], ["O", 0.8485, 0.0438, 0.9357], ["O", 0.5747, 0.0365, 0.9809], ["O", 0.5284, 0.7609, 0.016], ["O", 0.4624, 0.4199, 0.8754], ["O", 0.9005, 0.5329, 0.7356], ["Sc", 0.8768, 0.6603, 0.4526], ["O", 0.9737, 0.2625, 0.3769], ["O", 0.0165, 0.8355, 0.8861], ["Sc", 0.0527, 0.4109, 0.7236], ["Sc", 0.589, 0.9033, 0.1007], ["O", 0.7482, 0.2266, 0.4992], ["O", 0.8402, 0.6683, 0.9427], ["Sc", 0.409, 0.3376, 0.0625], ["O", 0.1805, 0.8061, 0.431], ["O", 0.8954, 0.4904, 0.1069], ["O", 0.1005, 0.9777, 0.1846], ["O", 0.119, 0.4818, 0.5644], ["O", 0.8153, 0.1814, 0.1408], ["O", 0.1908, 0.2659, 0.4414], ["O", 0.2979, 0.1141, 0.2713], ["Sc", 0.3743, 0.2398, 0.39], ["Sc", 0.8384, 0.8524, 0.9224], ["O", 0.0591, 0.2199, 0.1401], ["O", 0.3648, 0.6164, 0.6087], ["Sc", 0.9636, 0.0724, 0.0831], ["O", 0.639, 0.3774, 0.6549], ["Sc", 0.4228, 0.0634, 0.8628], ["O", 0.5268, 0.2094, 0.7912], ["Sc", 0.2708, 0.0327, 0.108], ["Sc", 0.8882, 0.4834, 0.9245], ["Sc", 0.676, 0.1827, 0.6645], ["Al", 0.0603, 0.3959, 0.4347], ["O", 0.081, 0.5542, 0.8694], ["O", 0.4877, 0.8548, 0.4736], ["O", 0.7005, 0.4858, 0.8805], ["O", 0.3998, 0.9067, 0.1788], ["Sc", 0.7943, 0.8839, 0.3054], ["O", 0.2044, 0.6914, 0.1563], ["O", 0.6084, 0.0092, 0.6331], ["Sc", 0.3505, 0.7553, 0.0567], ["Sc", 0.7112, 0.1647, 0.3136], ["O", 0.0882, 0.015, 0.6982]]}, "structure_after_r2scan": {"lattice_angstrom": [[10.819, 0.27, 0.275], [0.27, 11.052, 0.052], [0.275, 0.052, 10.896]], "sites_fractional": [["Sc", 0.1151, 0.1517, 0.3106], ["O", 0.6567, 0.5807, 0.1049], ["O", 0.0046, 0.7257, 0.5804], ["Sc", 0.7243, 0.431, 0.4761], ["Sc", 0.8074, 0.6572, 0.1292], ["O", 0.7267, 0.3678, 0.2899], ["O", 0.9018, 0.4752, 0.4303], ["Sc", 0.2492, 0.5232, 0.2116], ["O", 0.7562, 0.8394, 0.4987], ["O", 0.0837, 0.0996, 0.9279], ["O", 0.7785, 0.8539, 0.1128], ["O", 0.3569, 0.0525, 0.5078], ["O", 0.2302, 0.4123, 0.0451], ["O", 0.5566, 0.675, 0.777], ["Sc", 0.432, 0.9551, 0.3565], ["Al", 0.6161, 0.3602, 0.8455], ["Sc", 0.7313, 0.6352, 0.7381], ["O", 0.0161, 0.2457, 0.638], ["Sc", 0.4118, 0.4864, 0.4812], ["Sc", 0.9091, 0.1432, 0.5026], ["O", 0.0967, 0.444, 0.281], ["Sc", 0.1325, 0.8271, 0.2734], ["Sc", 0.6157, 0.7225, 0.4387], ["Sc", 0.1708, 0.9254, 0.8294], ["O", 0.3232, 0.1467, 0.7307], ["O", 0.541, 0.1105, 0.3316], ["O", 0.7586, 0.2447, 0.8237], ["Sc", 0.5792, 0.4657, 0.2164], ["O", 0.9841, 0.3237, 0.8791], ["O", 0.2882, 0.5707, 0.3833], ["O", 0.1858, 0.7796, 0.698], ["O", 0.0763, 0.047, 0.4593], ["Sc", 0.6911, 0.1562, 0.9871], ["Sc", 0.4025, 0.3104, 0.7234], ["O", 0.4217, 0.3556, 0.253], ["Sc", 0.1443, 0.27, 0.9645], ["O", 0.7686, 0.6836, 0.3145], ["O", 0.8329, 0.0487, 0.3622], ["O", 0.2246, 0.3611, 0.791], ["Sc", 0.1953, 0.1476, 0.5955], ["Al", 0.7419, 0.9264, 0.6338], ["O", 0.597, 0.8631, 0.3046], ["Al", 0.4495, 0.9683, 0.6114], ["Sc", 0.1958, 0.6469, 0.5343], ["Sc", 0.9316, 0.378, 0.2294], ["Sc", 0.0876, 0.8889, 0.5602], ["O", 0.9685, 0.7925, 0.3356], ["Sc", 0.5394, 0.5937, 0.9543], ["O", 0.8337, 0.0564, 0.6549], ["O", 0.5678, 0.5378, 0.3956], ["Sc", 0.3941, 0.7319, 0.7235], ["Sc", 0.0082, 0.6965, 0.7746], ["Sc", 0.2622, 0.5116, 0.8917], ["Sc", 0.9432, 0.1521, 0.7976], ["O", 0.4215, 0.5371, 0.1034], ["O", 0.7236, 0.6087, 0.5548], ["O", 0.4109, 0.3152, 0.5363], ["O", 0.7823, 0.8209, 0.7496], ["O", 0.3859, 0.9173, 0.7519], ["O", 0.3255, 0.1799, 0.0031], ["O", 0.291, 0.9274, 0.9684], ["O", 0.3354, 0.6737, 0.8941], ["O", 0.5984, 0.3212, 0.0265], ["O", 0.8489, 0.0454, 0.9325], ["O", 0.5642, 0.0278, 0.0001], ["O", 0.5239, 0.7661, 0.0174], ["O", 0.4484, 0.4283, 0.8759], ["O", 0.9022, 0.5375, 0.7309], ["Sc", 0.8867, 0.6588, 0.4589], ["O", 0.9726, 0.2635, 0.3774], ["O", 0.0173, 0.8438, 0.8862], ["Sc", 0.0555, 0.4142, 0.7171], ["Sc", 0.5806, 0.8886, 0.1183], ["O", 0.7399, 0.2427, 0.4997], ["O", 0.8487, 0.6749, 0.9315], ["Sc", 0.4125, 0.337, 0.0573], ["O", 0.2078, 0.814, 0.4361], ["O", 0.9062, 0.499, 0.0995], ["O", 0.0981, 0.9933, 0.1846], ["O", 0.1147, 0.4826, 0.553], ["O", 0.7902, 0.1594, 0.1397], ["O", 0.195, 0.2639, 0.4381], ["O", 0.2975, 0.1068, 0.2748], ["Sc", 0.3869, 0.2223, 0.3798], ["Sc", 0.8359, 0.8613, 0.9228], ["O", 0.046, 0.2328, 0.1371], ["O", 0.3489, 0.5854, 0.6236], ["Sc", 0.9604, 0.0829, 0.0806], ["O", 0.604, 0.3692, 0.6742], ["Sc", 0.4244, 0.0627, 0.8687], ["O", 0.5329, 0.204, 0.8205], ["Sc", 0.273, 0.0368, 0.1115], ["Sc", 0.8788, 0.4855, 0.9189], ["Sc", 0.67, 0.19, 0.6702], ["Al", 0.0677, 0.3888, 0.4339], ["O", 0.0899, 0.5558, 0.8494], ["O", 0.4743, 0.8306, 0.5254], ["O", 0.6959, 0.495, 0.8716], ["O", 0.3799, 0.8956, 0.189], ["Sc", 0.7984, 0.8798, 0.3142], ["O", 0.2018, 0.697, 0.1606], ["O", 0.5982, 0.0161, 0.6442], ["Sc", 0.3409, 0.7662, 0.052], ["Sc", 0.7085, 0.1802, 0.3139], ["O", 0.0987, 0.0196, 0.6926]]}, "run_times": ["r²SCAN and HSE06 on the channel's crystal in our DFT code (8 atoms): 8 s on 16 vCPUs (Intel Xeon).", "melt and quench of the insulator on the channel with PET-MAD, 10 runs (280 atoms): 780 to 4,178 s each on 16 vCPUs (AMD EPYC).", "r²SCAN relaxation of the stack in our DFT code, 10 runs (376 atoms): 167 to 543 s each on 16 vCPUs (AMD EPYC, Intel Xeon).", "melt, quench and vibrations of the glass with PET-MAD, on its energy's gradient, 6 runs (105 atoms): 2,249 to 2,988 s each on 4 vCPUs (Intel Xeon).", "r²SCAN relaxation of the glass in our DFT code, 6 runs (105 atoms): 82 to 464 s each on 16 vCPUs (AMD EPYC, Intel Xeon).", "levels of the glass in our DFT code, once with HSE06 and twice with dielectric-dependent PBE0, 6 runs (105 atoms): 220 to 344 s each on 16 vCPUs (AMD EPYC)."]}